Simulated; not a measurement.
{"formula": "ZnAlSbTe", "space_group": "R3m", "property": "point defect", "of": {"defect": "N on Te's site"}, "method": {"name": "HSE06 supercell at one k-point, with the atoms held where r²SCAN+rVV10 left them after a search in PBEsol, and corrected for its size", "program": "VASP 6.6.1, with our DFT code for the band gap and the permittivities, and pydefect 0.10.1 for the correction", "known_error": "Only two deep acceptors' levels were checked, which were 0.06 and 0.13 eV deeper than measured."}, "notes": ["Charges from +1 to −1 were calculated, in a supercell of 48 atoms whose images lie 11.5 Å apart. There, at one mean-value k-point, away from Γ, VASP relaxed ten defect structures with PBEsol, and then, with r²SCAN+rVV10, the best at each charge that the defect held. A relaxation stops, often at its first step in the second functional, once it is predicted to gain under 4 meV more in the first or 8 meV in the second, and that gain is counted. One that runs out of steps may have up to 50 meV left. The size correction (after Kumagai and Oba) uses a static permittivity of 11.0 to 11.2 by axis.", "Only the nearest neighbours are listed, so longer bonds may be left out.", "A shallow level's depth isn't the hybrid's own, since the model takes its mass and permittivity from the study in r²SCAN.", "The remaining notes are on the crystal's structure and ground state.", "The gap in r²SCAN+rVV10 is typically 20 to 30% too narrow, by our tests.", "With spin–orbit coupling a gap in r²SCAN+rVV10 is usually too narrow, so it needn't be nearer the real one than the gap without."], "caution": "Some of these results are doubtful; see the notes after them.", "values": {"host_band_gap_eV": 2.05, "stable_charges": [0, -1], "transition_levels": [{"charges": "0/-1", "above_valence_band_eV": 0.05, "below_conduction_band_eV": 2.0, "kind": "shallow acceptor"}]}, "structure": {"cell": {"a": 4.33, "c": 21.197}, "sites": [["Zn", "3a", 0, 0, 0], ["Al", "3a", 0, 0, 0.4969], ["Sb", "3a", 0, 0, 0.1229], ["Te", "3a", 0, 0, 0.6225]], "relaxed_in": "r²SCAN+rVV10", "starting_structure": "a calculated one from the Alexandria database"}, "ground_state": {"method": "r²SCAN+rVV10", "program": "our DFT code", "energy_above_hull_meV_per_atom": 9, "magnetic_order": "none"}, "notes_on_the_results": {"notes": ["VASP then ran HSE06 on two of the defect's structures and on the perfect cell, with the atoms held. Those are the states that were stable in r²SCAN or might become so, and the hybrid hasn't tested any other charge. The valence-band top is the perfect cell's highest level, moved by r²SCAN's step from its k-point to the true top, and the gap of 2.1 eV is HSE06's by our DFT code. These values leave out spin–orbit coupling, which narrows the ground state's gap by 0.22 eV.", "As the Fermi level rises through the gap, the defect's charge goes from 0 to −1. (0/−1) is shallow: no deeper state of its hole was found, and a hydrogen-like model with a calculated band mass of 0.49 free-electron masses binds it by roughly 0.054 eV. No positive state was found to be stable in the gap.", "Counting from the valence-band top, the study from r²SCAN+rVV10's energies, in the same gap, has (0/−1) shallow, about 0.054 eV from the valence-band top by a hydrogen-like model.", "At a charge of −1, it has 1 Al at 1.89 Å and 3 Zn at 2.03 Å, where Te had 1 Al at 2.66 Å and 3 Zn at 2.67 Å.", "In HSE06 some of the charge is in a band at a charge of 0, so that state is left out.", "These further numbers aren't settled. A state at a charge of 0 isn't counted, since some of the charge is in a band. If it is counted, then by HSE06's own states, at 0 and −1, (0/−1) lies 0.09 eV above the valence-band top. The energy of so spread a hole depends on the cell. At its one k-point, the perfect crystal's highest filled level lies 0.16 eV below the valence-band top, and the hole gains up to 0.10 eV by exchange with itself."]}, "run_times": {"this_property": ["Our DFT code, r²SCAN single point, 2 runs (4 atoms): 4 s (108 k-points) and 7 s (392 k-points) on 4 vCPUs (Intel Xeon 6975P-C).", "Our DFT code, r²SCAN single point with band energies, 3 runs (4 atoms): from 6 s (196 k-points, bands at 4 k-points) to 7 s (108 k-points, bands at 9 k-points) on 4 vCPUs, summing to 20 s.", "Our DFT code, HSE06 single point (4 atoms, 108 k-points): 27 s on 16 vCPUs (AMD EPYC).", "Our DFT code, r²SCAN DFPT Γ-point phonons, permittivity and Born charges with their ground state (4 atoms, 196 k-points, further k-points of its own for the field's response): 30 s on 16 vCPUs (AMD EPYC).", "pydefect, finite-size charge corrections, 10 runs: 2 s each on 4 vCPUs (AMD EPYC), summing to 20 s.", "Its runs, timed or not, include those on the perfect crystal, and the semilocal search for the defect's structures."]}}